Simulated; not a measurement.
{"formula": "Sc2HfZrAs4", "space_group": "P2/m", "property": "Bader charges", "method": {"name": "r²SCAN, with Bader's analysis of the density", "program": "our DFT code", "known_error": "In our tests on over 100 crystals, our DFT code's and VASP's mean charges of an element differed by 0.01 e in the median, and by about 0.3 e at most, in perchlorates, where our DFT code's match a calculation with all the electrons."}, "notes": ["A Bader charge is not an oxidation state: in a salt it's usually smaller, and in an alloy it also counts how the atoms share the space.", "Our own script averages the atoms' charges, and gives any maximum of the density on a bond between two like atoms of a non-metal or metalloid to those atoms.", "Electrons between the atoms, as in an electride, count as an atom's unless the density has a maximum there.", "The values leave out spin–orbit coupling."], "values": {"mean_charges_e": {"Sc": 1.63, "Hf": 1.79, "Zr": 1.72, "As": -1.7}, "mean_basin_volumes_Å3": {"Sc": 11.0, "Hf": 14.2, "Zr": 14.4, "As": 27.7}}, "structure": {"cell": {"a": 6.655, "b": 3.842, "c": 6.69, "beta": 109.39}, "sites": [["Sc", "1a", 0, 0, 0], ["Sc", "1e", 0.5, 0.5, 0], ["Hf", "1f", 0, 0.5, 0.5], ["Zr", "1g", 0.5, 0, 0.5], ["As", "2m", 0.2477, 0, 0.7495], ["As", "2n", 0.2476, 0.5, 0.249]], "relaxed_in": "r²SCAN", "starting_structure": "a calculated one from the Alexandria database"}, "ground_state": {"method": "r²SCAN", "program": "our DFT code", "energy_above_hull_meV_per_atom": 17, "magnetic_order": "none"}, "run_times": {"this_property": ["Our DFT code, r²SCAN single point with Bader charges (8 atoms, 560 k-points): 17 s on 16 vCPUs (AMD EPYC)."]}}